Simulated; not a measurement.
{"formula": "La2MnFeO6", "space_group": "C2/m", "property": "magnetocrystalline anisotropy and orbital moments", "method": {"name": "r²SCAN with spin–orbit coupling, in the projected form, by second variation, without the spins' canting", "program": "dft", "known_error": "Our tests hardly cover such a crystal, and so don't give its error. r²SCAN has no unique form for spins that can tilt. On 60 random magnets with small cells, in the DFT code but with older PAW data and coarser k-meshes, the spin–orbit part in its multicollinear form, which we trust less, differed from the projected form's by a median of 21%, and had the other sign for 6."}, "notes": ["These values belong to the calculated collinear order, which may well not be the real one, and another order would have others.", "In the calculated order, spins are parallel out to 3.89 Å, and opposed in all of the Fe–Mn pairs at 4.05 Å and in none of the Fe–Fe pairs at 5.46 Å. The real crystal's pattern can be another.", "An element's sites are numbered as they come in the structure.", "The remaining notes are on the crystal's structure and ground state.", "In our tests on oxides, the gap in r²SCAN with a U missed measured ones by 0.5 eV on average, and was about as often too wide as too narrow.", "r²SCAN+U can choose the wrong magnetic order, or give one to a crystal that really has none.", "With a U, an order of the d orbitals can distort a crystal far more than it really does."], "caution": "Some of these results are doubtful; see the notes after them.", "values": {"anisotropy_constant_MJ_per_m3": 0.54, "anisotropy_energy_meV_per_magnetic_atom": 0.21, "easy_axis": "[102]", "hard_axis": "[−0.89 0 1]", "direction_is_clear_of_the_known_error": null, "orbital_moments_μB": {"spins along [102]": {"Mn": -0.017, "Fe": 0.021}, "spins along b": {"Mn": -0.001, "Fe": 0.02}}}, "structure": {"cell": {"a": 9.722, "b": 5.462, "c": 5.528, "beta": 123.5}, "sites": [["La", "4i", 0.2524, 0, 0.7612], ["Mn", "2a", 0, 0, 0], ["Fe", "2d", 0, 0.5, 0.5], ["O", "4i", 0.2619, 0, 0.346], ["O", "8j", 0.0465, 0.2461, 0.8026]], "relaxed_in": "r²SCAN+U (U = 1.7 eV on Mn and 2.5 eV on Fe)", "starting_structure": "a calculated one from the Open Quantum Materials Database"}, "ground_state": {"method": "r²SCAN+U", "program": "dft", "energy_above_hull_meV_per_atom": 21, "magnetic_order": "antiferromagnetic"}, "notes_on_the_results": {"notes": ["These values may be far off, even in sign, since it is an insulator whose Mn has 4 of one spin's d orbitals, and none of the other's, over 80% full.", "Spin–orbit coupling is added to the collinear state by second variation. In r²SCAN the spin moments within atomic spheres are Mn ±3.29, Fe ±3.80, O2 ±0.10, O1 ±0.06 μB. This calculation leaves out the U, so its moments and gap differ from the ground state's. The magnetic atoms are taken to be those of Mn and Fe. Without spin–orbit coupling, and on a rough k-mesh, the gap is about 0.3 eV.", "The easiest direction comes out as [102]. Spins along b cost 0.208 meV per magnetic atom more, and along [−0.89 0 1], the hardest, 0.235. The barrier between the first two is K = 0.54 MJ/m³. In our tests on insulators semilocal functionals have missed by as much as this K, so which direction is easiest is in some doubt.", "In meV per magnetic atom, the energy along b less that along [102] is made of +0.295 from spin–orbit coupling in second variation and −0.087 from the dipolar fields between the atoms (without a sample's shape). Half the change in each element's spin–orbit energy is La +0.031, Mn +0.269, Fe +0.015, O −0.019. That splits what two elements cause together equally between them, and would add up to the first part if second order were exact.", "Orbital moments are means over a site's atoms, projected on orthogonalised (Löwdin) atomic orbitals, in second variation, and positive where parallel to the atom's spin.", "The dipolar part is summed over the spin density of the run without spin–orbit coupling. It leaves out each atom's field on itself, taking an atom to be all the points that lie nearest to it. With touching spheres as the atoms, it would be −0.084 meV per magnetic atom, in place of −0.087.", "In its projected form, r²SCAN sees the spin density only along the direction that is being tested, so a tilt of the spins away from that direction has no exchange field. Symmetry lets the spins cant when they lie along some of these directions. The projected form leaves out the energy of that canting, which can exceed the whole anisotropy, and reverse its sign. Second variation in the multicollinear form, which includes canting but can also give an ion a false anisotropy, above all one of spin ½, would make the whole energy along b less that along [102] +0.313 meV per magnetic atom, in place of +0.208.", "The finest k-mesh has 600 points, with a smearing of 0.05 eV. The directions are compared by their free energies at that smearing. The PAW data and the cutoff, of 594 eV, are the defaults of the DFT code.", "The anisotropy is for 0 K, and includes the dipolar energy. We haven't tested the orbital moments against measurements. The anisotropy belongs to the distorted crystal, and can be quite different in space group R-3, with which the relaxation began.", "The remaining notes are on the crystal's structure and ground state.", "The crystal's relaxation began in space group R-3 with 10 atoms in the primitive cell, and didn't keep that symmetry."]}, "run_times": {"this_property": ["r²SCAN single point, 2 runs (20 atoms, spin-polarised): 25 s (75 k-points) and 27 s (48 k-points) on 4 vCPUs (Intel Xeon).", "NumPy and SciPy, dipolar sum over the spin density: 10 s on 4 vCPUs (Intel Xeon).", "r²SCAN single point with force-theorem magnetic anisotropy, continued from the converged state, 2 runs (20 atoms, 75 k-points, 600-point k-mesh for the non-self-consistent bands, spin-polarised): 8.2 to 11 min each on 4 vCPUs (Intel Xeon).", "Together these used 83 vCPU-minutes."]}}